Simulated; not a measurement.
{"series": "on Ge(100)-(2×1), with one H on each dimer atom: MCl₃ swaps Cl for the hydrogen of Ge–H", "what_changes": "the central atom M", "about": "These values are gathered from the members' own records, and the series may have further members that aren't given here. A pair of members is compared in the methods that have both. The methods disagree on it if two put it in opposite orders, each by more than any stated margin, and it's otherwise too close to tell if one is within that margin. Signs are counted likewise. A percentage is null where the mean size is within the margin. Agreement between methods doesn't show that they're right.", "quantities": [{"quantity": "the barrier from the lowest earlier minimum on the surface to the saddle, in eV", "methods_and_checks": ["Plane-wave PAW DFT on slabs in the DFT code, with no zero-point terms. A learned potential proposed the structures, r²SCAN+rVV10 converged them, and any other method is a single point on those. This sort of step hasn't been checked against measurements. Where 17 of our saddles' energies from the gas were set against experiments, mostly for small molecules on silicon and metals, r²SCAN+rVV10 was off by 0.38 eV on average (70% of their mean size), and too low in 16. On the same structures the error was 0.30 eV (55%) in rev-vdW-DF2, 0.28 eV (51%) in RPBE. RPBE has no dispersion term, so can put a state that dispersion binds, as it does a large adsorbed molecule, far too high. The methods' agreement is therefore also counted without it. A value “on a cluster” is a hybrid's on the slab, corrected to the named method on a cluster that is cut from it, and so isn't independent of that hybrid's."], "members": [{"member": "Al (monomer)", "r²SCAN+rVV10": 0.83, "CCSD(T) on a cluster": 1.03, "HSE06-D3(BJ)": 0.81, "rev-vdW-DF2": 0.69, "RPBE": 0.69, "ωB97M-V": 0.96}, {"member": "B", "r²SCAN+rVV10": 0.47, "CCSD(T) on a cluster": 0.54, "HSE06-D3(BJ)": 0.44, "rev-vdW-DF2": 0.38, "RPBE": 0.41, "ωB97M-V": 0.48}], "agreement": {"margin": 0.03, "all methods but CCSD(T) on a cluster and RPBE": {"on_each_member's_sign": {"agree": 2, "disagree": 0}, "on_each_pair's_order": {"agree": 1, "disagree": 0}}, "all methods": {"on_each_member's_sign": {"agree": 2, "disagree": 0}, "on_each_pair's_order": {"agree": 1, "disagree": 0}}, "HSE06-D3(BJ) against r²SCAN+rVV10": {"on_each_member's_sign": {"agree": 2, "disagree": 0}, "on_each_pair's_order": {"agree": 1, "disagree": 0}, "mean_difference": -0.025, "mean_absolute_difference_as_percent_of_the_mean_size": 3.8, "mean_absolute_difference_in_changes_between_members_as_percent_of_their_mean_size": 2.8}, "rev-vdW-DF2 against r²SCAN+rVV10": {"on_each_member's_sign": {"agree": 2, "disagree": 0}, "on_each_pair's_order": {"agree": 1, "disagree": 0}, "mean_difference": -0.115, "mean_absolute_difference_as_percent_of_the_mean_size": 17.7, "mean_absolute_difference_in_changes_between_members_as_percent_of_their_mean_size": 13.9}, "ωB97M-V against r²SCAN+rVV10": {"on_each_member's_sign": {"agree": 2, "disagree": 0}, "on_each_pair's_order": {"agree": 1, "disagree": 0}, "mean_difference": 0.07, "mean_absolute_difference_as_percent_of_the_mean_size": 10.8, "mean_absolute_difference_in_changes_between_members_as_percent_of_their_mean_size": 33.3}, "CCSD(T) on a cluster against r²SCAN+rVV10": {"on_each_member's_sign": {"agree": 2, "disagree": 0}, "on_each_pair's_order": {"agree": 1, "disagree": 0}, "mean_difference": 0.135, "mean_absolute_difference_as_percent_of_the_mean_size": 20.8, "mean_absolute_difference_in_changes_between_members_as_percent_of_their_mean_size": 36.1}, "RPBE against r²SCAN+rVV10": {"on_each_member's_sign": {"agree": 2, "disagree": 0}, "on_each_pair's_order": {"agree": 1, "disagree": 0}, "mean_difference": -0.1, "mean_absolute_difference_as_percent_of_the_mean_size": 15.4, "mean_absolute_difference_in_changes_between_members_as_percent_of_their_mean_size": 22.2}}}, {"quantity": "the largest rise on the whole way from the reactants to the products, any desorption included, in eV", "methods_and_checks": ["Plane-wave PAW DFT on slabs in the DFT code, with no zero-point terms. A learned potential proposed the structures, r²SCAN+rVV10 converged them, and any other method is a single point on those. This sort of step hasn't been checked against measurements. Where 17 of our saddles' energies from the gas were set against experiments, mostly for small molecules on silicon and metals, r²SCAN+rVV10 was off by 0.38 eV on average (70% of their mean size), and too low in 16. On the same structures the error was 0.30 eV (55%) in rev-vdW-DF2, 0.28 eV (51%) in RPBE. RPBE has no dispersion term, so can put a state that dispersion binds, as it does a large adsorbed molecule, far too high. The methods' agreement is therefore also counted without it. A value “on a cluster” is a hybrid's on the slab, corrected to the named method on a cluster that is cut from it, and so isn't independent of that hybrid's."], "members": [{"member": "Al (monomer)", "r²SCAN+rVV10": 1.6, "CCSD(T) on a cluster": 1.66, "HSE06-D3(BJ)": 1.7, "rev-vdW-DF2": 1.38, "RPBE": 0.73, "ωB97M-V": 1.63}, {"member": "B", "r²SCAN+rVV10": 0.47, "CCSD(T) on a cluster": 0.54, "HSE06-D3(BJ)": 0.44, "rev-vdW-DF2": 0.38, "RPBE": 0.91, "ωB97M-V": 0.48}], "agreement": {"margin": 0.03, "all methods but CCSD(T) on a cluster and RPBE": {"on_each_member's_sign": {"agree": 2, "disagree": 0}, "on_each_pair's_order": {"agree": 1, "disagree": 0}}, "all methods": {"on_each_member's_sign": {"agree": 2, "disagree": 0}, "on_each_pair's_order": {"agree": 0, "disagree": 1}}, "HSE06-D3(BJ) against r²SCAN+rVV10": {"on_each_member's_sign": {"agree": 2, "disagree": 0}, "on_each_pair's_order": {"agree": 1, "disagree": 0}, "mean_difference": 0.035, "mean_absolute_difference_as_percent_of_the_mean_size": 6.3, "mean_absolute_difference_in_changes_between_members_as_percent_of_their_mean_size": 11.5}, "rev-vdW-DF2 against r²SCAN+rVV10": {"on_each_member's_sign": {"agree": 2, "disagree": 0}, "on_each_pair's_order": {"agree": 1, "disagree": 0}, "mean_difference": -0.155, "mean_absolute_difference_as_percent_of_the_mean_size": 15.0, "mean_absolute_difference_in_changes_between_members_as_percent_of_their_mean_size": 11.5}, "ωB97M-V against r²SCAN+rVV10": {"on_each_member's_sign": {"agree": 2, "disagree": 0}, "on_each_pair's_order": {"agree": 1, "disagree": 0}, "mean_difference": 0.02, "mean_absolute_difference_as_percent_of_the_mean_size": 1.9, "mean_absolute_difference_in_changes_between_members_as_percent_of_their_mean_size": 1.8}, "CCSD(T) on a cluster against r²SCAN+rVV10": {"on_each_member's_sign": {"agree": 2, "disagree": 0}, "on_each_pair's_order": {"agree": 1, "disagree": 0}, "mean_difference": 0.065, "mean_absolute_difference_as_percent_of_the_mean_size": 6.3, "mean_absolute_difference_in_changes_between_members_as_percent_of_their_mean_size": 0.9}, "RPBE against r²SCAN+rVV10": {"on_each_member's_sign": {"agree": 2, "disagree": 0}, "on_each_pair's_order": {"agree": 0, "disagree": 1}, "mean_difference": -0.215, "mean_absolute_difference_as_percent_of_the_mean_size": 63.3, "mean_absolute_difference_in_changes_between_members_as_percent_of_their_mean_size": 115.9}}}, {"quantity": "the saddle's energy from the gas, in eV", "methods_and_checks": ["Plane-wave PAW DFT on slabs in the DFT code, with no zero-point terms. A learned potential proposed the structures, r²SCAN+rVV10 converged them, and any other method is a single point on those. This sort of step hasn't been checked against measurements. Where 17 of our saddles' energies from the gas were set against experiments, mostly for small molecules on silicon and metals, r²SCAN+rVV10 was off by 0.38 eV on average (70% of their mean size), and too low in 16. On the same structures the error was 0.30 eV (55%) in rev-vdW-DF2, 0.28 eV (51%) in RPBE. RPBE has no dispersion term, so can put a state that dispersion binds, as it does a large adsorbed molecule, far too high. The methods' agreement is therefore also counted without it. A value “on a cluster” is a hybrid's on the slab, corrected to the named method on a cluster that is cut from it, and so isn't independent of that hybrid's."], "members": [{"member": "Al (monomer)", "r²SCAN+rVV10": -0.03, "CCSD(T) on a cluster": 0.15, "HSE06-D3(BJ)": -0.24, "rev-vdW-DF2": -0.1, "RPBE": 0.73, "ωB97M-V": 0.05}, {"member": "B", "r²SCAN+rVV10": 0.17, "CCSD(T) on a cluster": 0.3, "HSE06-D3(BJ)": 0.01, "rev-vdW-DF2": 0.09, "RPBE": 0.91, "ωB97M-V": 0.23}], "agreement": {"margin": 0.03, "all methods but CCSD(T) on a cluster and RPBE": {"on_each_member's_sign": {"agree": 0, "disagree": 1, "too_close_to_tell": 1}, "on_each_pair's_order": {"agree": 1, "disagree": 0}}, "all methods": {"on_each_member's_sign": {"agree": 0, "disagree": 1, "too_close_to_tell": 1}, "on_each_pair's_order": {"agree": 1, "disagree": 0}}, "HSE06-D3(BJ) against r²SCAN+rVV10": {"on_each_member's_sign": {"agree": 0, "disagree": 0, "too_close_to_tell": 2}, "on_each_pair's_order": {"agree": 1, "disagree": 0}, "mean_difference": -0.185, "mean_absolute_difference_as_percent_of_the_mean_size": 185.0, "mean_absolute_difference_in_changes_between_members_as_percent_of_their_mean_size": 25.0}, "rev-vdW-DF2 against r²SCAN+rVV10": {"on_each_member's_sign": {"agree": 1, "disagree": 0, "too_close_to_tell": 1}, "on_each_pair's_order": {"agree": 1, "disagree": 0}, "mean_difference": -0.075, "mean_absolute_difference_as_percent_of_the_mean_size": 75.0, "mean_absolute_difference_in_changes_between_members_as_percent_of_their_mean_size": 5.0}, "ωB97M-V against r²SCAN+rVV10": {"on_each_member's_sign": {"agree": 1, "disagree": 0, "too_close_to_tell": 1}, "on_each_pair's_order": {"agree": 1, "disagree": 0}, "mean_difference": 0.07, "mean_absolute_difference_as_percent_of_the_mean_size": 70.0, "mean_absolute_difference_in_changes_between_members_as_percent_of_their_mean_size": 10.0}, "CCSD(T) on a cluster against r²SCAN+rVV10": {"on_each_member's_sign": {"agree": 1, "disagree": 0, "too_close_to_tell": 1}, "on_each_pair's_order": {"agree": 1, "disagree": 0}, "mean_difference": 0.155, "mean_absolute_difference_as_percent_of_the_mean_size": 155.0, "mean_absolute_difference_in_changes_between_members_as_percent_of_their_mean_size": 25.0}, "RPBE against r²SCAN+rVV10": {"on_each_member's_sign": {"agree": 1, "disagree": 0, "too_close_to_tell": 1}, "on_each_pair's_order": {"agree": 1, "disagree": 0}, "mean_difference": 0.75, "mean_absolute_difference_as_percent_of_the_mean_size": 750.0, "mean_absolute_difference_in_changes_between_members_as_percent_of_their_mean_size": 10.0}}}, {"quantity": "the adsorption energy, in eV", "methods_and_checks": ["Plane-wave PAW DFT on slabs in the DFT code, with no zero-point terms. A learned potential proposed the structures, r²SCAN+rVV10 converged them, and any other method is a single point on those. This sort of step hasn't been checked against measurements. Where 17 of our saddles' energies from the gas were set against experiments, mostly for small molecules on silicon and metals, r²SCAN+rVV10 was off by 0.38 eV on average (70% of their mean size), and too low in 16. On the same structures the error was 0.30 eV (55%) in rev-vdW-DF2, 0.28 eV (51%) in RPBE. RPBE has no dispersion term, so can put a state that dispersion binds, as it does a large adsorbed molecule, far too high. The methods' agreement is therefore also counted without it. A value “on a cluster” is a hybrid's on the slab, corrected to the named method on a cluster that is cut from it, and so isn't independent of that hybrid's."], "members": [{"member": "Al (monomer)", "r²SCAN+rVV10": -0.87, "CCSD(T) on a cluster": -0.88, "HSE06-D3(BJ)": -1.05, "rev-vdW-DF2": -0.79, "RPBE": 0.04, "ωB97M-V": -0.91}, {"member": "B", "r²SCAN+rVV10": -0.29, "CCSD(T) on a cluster": -0.23, "HSE06-D3(BJ)": -0.42, "rev-vdW-DF2": -0.29, "RPBE": 0.5, "ωB97M-V": -0.24}], "agreement": {"margin": 0.03, "all methods but CCSD(T) on a cluster and RPBE": {"on_each_member's_sign": {"agree": 2, "disagree": 0}, "on_each_pair's_order": {"agree": 1, "disagree": 0}}, "all methods": {"on_each_member's_sign": {"agree": 0, "disagree": 2}, "on_each_pair's_order": {"agree": 1, "disagree": 0}}, "HSE06-D3(BJ) against r²SCAN+rVV10": {"on_each_member's_sign": {"agree": 2, "disagree": 0}, "on_each_pair's_order": {"agree": 1, "disagree": 0}, "mean_difference": -0.155, "mean_absolute_difference_as_percent_of_the_mean_size": 26.7, "mean_absolute_difference_in_changes_between_members_as_percent_of_their_mean_size": 8.6}, "rev-vdW-DF2 against r²SCAN+rVV10": {"on_each_member's_sign": {"agree": 2, "disagree": 0}, "on_each_pair's_order": {"agree": 1, "disagree": 0}, "mean_difference": 0.04, "mean_absolute_difference_as_percent_of_the_mean_size": 6.9, "mean_absolute_difference_in_changes_between_members_as_percent_of_their_mean_size": 13.8}, "ωB97M-V against r²SCAN+rVV10": {"on_each_member's_sign": {"agree": 2, "disagree": 0}, "on_each_pair's_order": {"agree": 1, "disagree": 0}, "mean_difference": 0.005, "mean_absolute_difference_as_percent_of_the_mean_size": 7.8, "mean_absolute_difference_in_changes_between_members_as_percent_of_their_mean_size": 15.5}, "CCSD(T) on a cluster against r²SCAN+rVV10": {"on_each_member's_sign": {"agree": 2, "disagree": 0}, "on_each_pair's_order": {"agree": 1, "disagree": 0}, "mean_difference": 0.025, "mean_absolute_difference_as_percent_of_the_mean_size": 6.0, "mean_absolute_difference_in_changes_between_members_as_percent_of_their_mean_size": 12.1}, "RPBE against r²SCAN+rVV10": {"on_each_member's_sign": {"agree": 0, "disagree": 2}, "on_each_pair's_order": {"agree": 1, "disagree": 0}, "mean_difference": 0.85, "mean_absolute_difference_as_percent_of_the_mean_size": 146.6, "mean_absolute_difference_in_changes_between_members_as_percent_of_their_mean_size": 20.7}}}, {"quantity": "the reaction energy, in eV", "methods_and_checks": ["Plane-wave PAW DFT on slabs in the DFT code, with no zero-point terms. A learned potential proposed the structures, r²SCAN+rVV10 converged them, and any other method is a single point on those. This sort of step hasn't been checked against measurements. Where 17 of our saddles' energies from the gas were set against experiments, mostly for small molecules on silicon and metals, r²SCAN+rVV10 was off by 0.38 eV on average (70% of their mean size), and too low in 16. On the same structures the error was 0.30 eV (55%) in rev-vdW-DF2, 0.28 eV (51%) in RPBE. RPBE has no dispersion term, so can put a state that dispersion binds, as it does a large adsorbed molecule, far too high. The methods' agreement is therefore also counted without it. A value “on a cluster” is a hybrid's on the slab, corrected to the named method on a cluster that is cut from it, and so isn't independent of that hybrid's."], "members": [{"member": "Al (monomer)", "r²SCAN+rVV10": 0.74, "CCSD(T) on a cluster": 0.78, "HSE06-D3(BJ)": 0.65, "rev-vdW-DF2": 0.59, "RPBE": 0.69, "ωB97M-V": 0.72}, {"member": "B", "r²SCAN+rVV10": -0.07, "CCSD(T) on a cluster": -0.07, "HSE06-D3(BJ)": -0.13, "rev-vdW-DF2": -0.11, "RPBE": -0.06, "ωB97M-V": -0.09}], "agreement": {"margin": 0.03, "all methods but CCSD(T) on a cluster and RPBE": {"on_each_member's_sign": {"agree": 2, "disagree": 0}, "on_each_pair's_order": {"agree": 1, "disagree": 0}}, "all methods": {"on_each_member's_sign": {"agree": 2, "disagree": 0}, "on_each_pair's_order": {"agree": 1, "disagree": 0}}, "HSE06-D3(BJ) against r²SCAN+rVV10": {"on_each_member's_sign": {"agree": 2, "disagree": 0}, "on_each_pair's_order": {"agree": 1, "disagree": 0}, "mean_difference": -0.075, "mean_absolute_difference_as_percent_of_the_mean_size": 18.5, "mean_absolute_difference_in_changes_between_members_as_percent_of_their_mean_size": 3.7}, "rev-vdW-DF2 against r²SCAN+rVV10": {"on_each_member's_sign": {"agree": 2, "disagree": 0}, "on_each_pair's_order": {"agree": 1, "disagree": 0}, "mean_difference": -0.095, "mean_absolute_difference_as_percent_of_the_mean_size": 23.5, "mean_absolute_difference_in_changes_between_members_as_percent_of_their_mean_size": 13.6}, "ωB97M-V against r²SCAN+rVV10": {"on_each_member's_sign": {"agree": 2, "disagree": 0}, "on_each_pair's_order": {"agree": 1, "disagree": 0}, "mean_difference": -0.02, "mean_absolute_difference_as_percent_of_the_mean_size": 4.9, "mean_absolute_difference_in_changes_between_members_as_percent_of_their_mean_size": 0.0}, "CCSD(T) on a cluster against r²SCAN+rVV10": {"on_each_member's_sign": {"agree": 2, "disagree": 0}, "on_each_pair's_order": {"agree": 1, "disagree": 0}, "mean_difference": 0.02, "mean_absolute_difference_as_percent_of_the_mean_size": 4.9, "mean_absolute_difference_in_changes_between_members_as_percent_of_their_mean_size": 4.9}, "RPBE against r²SCAN+rVV10": {"on_each_member's_sign": {"agree": 2, "disagree": 0}, "on_each_pair's_order": {"agree": 1, "disagree": 0}, "mean_difference": -0.02, "mean_absolute_difference_as_percent_of_the_mean_size": 7.4, "mean_absolute_difference_in_changes_between_members_as_percent_of_their_mean_size": 7.4}}}]}